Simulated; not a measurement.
{"subject": "a clean grain boundary", "material": "Mo (bcc)", "boundary": "Σ61 (11 1 0)[001] symmetric tilt boundary", "method": "Plane-wave PAW DFT in our DFT code, at 0 K, without vibrations or spin–orbit coupling. The cell is a periodic bicrystal of 98 atoms, with two equivalent boundaries about 14 Å apart. r²SCAN relaxed its atoms (to 0.01 eV/Å, from a shaken start in place of the program's test for saddles) and its third vector, with the other two held at r²SCAN's bulk lattice. The boundary's energy is the bicrystal's excess over the perfect crystal, on the same k-points in the plane. The work of separation is the energy to part one boundary into two faces in the same repeat, so it has no plastic work and no larger reconstruction. The faces are as the cut leaves them, and may keep part of the boundary. r²SCAN relaxed the faces on a coarser mesh, and their energy is on the bicrystal's. The values in PBEsol and RPBE are single points on r²SCAN's structures, scaled evenly to each method's own bulk volume. The bicrystal's mesh has 64 k-points, a Gaussian smearing of 0.15 eV is extrapolated to none, and the smooth cutoff's middle is 450 eV in r²SCAN, 450 eV in PBEsol and 450 eV in RPBE. The search for lower electronic states was on for these energies.", "search": "Potentials only proposed the structures. 3,417 trials, many with annealing, varied the grains' slide and the boundary's number of atoms, in repeats of up to 2 coincidence cells. Most ran on the learned potential NEP89, and the learned potential PET-MAD ranked the best. The first two searches, which were independent, ended on the same energy. r²SCAN relaxed 3 candidates, and this is the lowest that ended soundly, or the simplest within 0.003 J/m² plus 0.7% of it. The cut is the weakest that the potential found among 77 flat and wavy ones, with the two weakest compared in r²SCAN.", "lab_check": "This sort missed its lab check, of clean boundaries in metals. The median of three of our higher-energy boundaries stood for a polycrystal. The energies were measured hot, and ours are at 0 K. Works of separation are unchecked.", "our_tests": "These are of samples from all our crystals. Of 62 boundaries searched again, about three times as long and from other seeds, 4 fell by 3 to 5% in energy and no other by over 1%. In 30, grains 1.7 times as thick changed the energy by 1.3% on average (at most 6.5%), and the excess volume by 0.03 Å (10% of its mean). Relaxing 13 again, with no symmetry and the program's own tolerances and test for saddles, left 12 within 0.5%, while one grain of the other transformed. On six, VASP's r²SCAN was within 3% of our DFT code's in the work of separation, and in the energy within 4%, or 0.003 J/m² for a twin of 0.02.", "doubts": ["Some of these results are doubtful; see the notes after them."], "geometry": {"relation": "The upper grain is the lower one turned by 180° about the boundary's normal.", "disorientation_deg": 10.4, "lower_grain's_directions": {"x": "[001]", "y": "[1 -11 0]"}, "r²SCAN_lattice_constants_A": [3.151, 3.151, 3.151], "in_series": ["symmetric tilt about [001], at 10.4° (the tilt angle, which is 0° on (100))"]}, "boundary_energy_J_m2": {"r²SCAN": 1.396, "PBEsol": 1.374, "RPBE": 1.264}, "work_of_separation_J_m2": {"r²SCAN": 5.63, "PBEsol": 5.84, "RPBE": 4.84}, "agreement": "The methods agree on the sign of the boundary's energy, and span 9% of r²SCAN's value. The methods agree on the sign of the work of separation, and span 18% of r²SCAN's value.", "r²SCAN_form": {"about": "A bond joins atoms within 3.8 Å. An atom is disturbed if its nearest shells, of twelve or more atoms, lie, as a root mean square, over a tenth of the shortest bond from their places in either grain. A hole's radius is the distance from its middle to the nearest nucleus. Counts are for one boundary.", "excess_volume_A3_per_A2": 0.13, "repeat_in_coincidence_cells": 1, "repeat's_area_A2": 54.8, "the_boundary's_plane_is": "a mirror", "disturbed_atoms_per_nm2": 10.9, "net_bonds_missing_per_nm2": 5.5, "bonds_cut_in_separation_per_nm2": 56.5, "shortest_distances_A": {"bicrystal": {"Mo–Mo": 2.55}, "bulk": {"Mo–Mo": 2.73}}, "roomiest_hole's_radius_A": {"bicrystal": 2.36, "bulk": 1.76}}, "r²SCAN_sites": {"about": "The 12 most disturbed of the boundary's unlike sites, and then the bulk's.", "columns": ["element", "height_over_the_boundary_A", "in_each_repeat", "bonds", "shortest_bond_A", "mean_bond_A", "voronoi_volume_A3", "bader_charge_e"], "rows": [["Mo", 1.3, 2, 12, 2.55, 2.85, 16.0, -0.05], ["Mo", 0.0, 1, 15, 2.84, 3.13, 19.5, 0.1], ["Mo", 2.3, 2, 13, 2.55, 2.93, 16.5, -0.06], ["Mo", 0.0, 1, 13, 2.65, 2.82, 14.6, -0.03], ["Mo", 0.0, 1, 14, 2.74, 2.94, 16.2, 0.0], ["Mo", 0.0, 1, 14, 2.7, 2.89, 15.3, 0.01], ["Mo", 0.0, 1, 14, 2.72, 2.92, 15.7, 0.0], ["Mo", 1.63, 2, 14, 2.74, 2.97, 16.8, 0.01], ["Mo", 3.57, 2, 14, 2.6, 2.95, 15.9, -0.01], ["Mo", 4.24, 2, 14, 2.61, 2.91, 15.6, 0.02], ["Mo", 1.57, 2, 14, 2.68, 2.91, 15.6, 0.0], ["Mo", 1.58, 2, 14, 2.69, 2.93, 15.9, 0.0], ["Mo", "bulk", null, 14, 2.73, 2.91, 15.6, 0.0]]}, "r²SCAN_other_forms": [{"repeat_in_coincidence_cells": 2, "boundary_energy_J_m2": 1.51, "excess_volume_A3_per_A2": 0.15}, {"repeat_in_coincidence_cells": 1, "boundary_energy_J_m2": 1.527, "excess_volume_A3_per_A2": 0.11}], "r²SCAN_structure": {"about": "The relaxed bicrystal, in Cartesian Å. One boundary lies at z = 14.11, and the other at about 0.", "cell": [[3.151, 0.0, 0.0], [-1.575, 17.401, 0.0], [0.0, 0.0, 28.213]], "atoms": ["Mo -0.79 12.89 0.00", "Mo 0.79 4.92 0.00", "Mo -0.79 16.10 0.00", "Mo -0.79 9.65 0.00", "Mo 0.79 1.85 0.00", "Mo 2.36 6.65 1.30", "Mo 2.36 3.45 1.54", "Mo 2.36 0.32 1.57", "Mo 0.79 14.55 1.58", "Mo 0.79 11.37 1.63", "Mo 0.79 8.38 2.30", "Mo 0.79 5.17 2.97", "Mo 0.79 2.00 3.12", "Mo -0.79 16.24 3.14", "Mo -0.79 13.08 3.19", "Mo -0.79 10.02 3.57", "Mo 2.36 6.89 4.24", "Mo 2.36 3.73 4.60", "Mo 2.36 0.56 4.70", "Mo 0.79 14.80 4.74", "Mo 0.79 11.68 4.94", "Mo 0.79 8.58 5.46", "Mo 0.79 5.44 6.01", "Mo 0.79 2.30 6.22", "Mo -0.79 16.53 6.28", "Mo -0.79 13.38 6.39", "Mo -0.79 10.26 6.77", "Mo 2.36 7.14 7.34", "Mo 2.36 4.02 7.72", "Mo 2.36 0.87 7.82", "Mo 0.79 15.10 7.88", "Mo 0.79 11.96 8.09", "Mo 0.79 8.82 8.64", "Mo 0.79 5.72 9.16", "Mo 0.79 2.60 9.36", "Mo -0.79 16.84 9.41", "Mo -0.79 13.67 9.51", "Mo -0.79 10.51 9.86", "Mo 2.36 7.38 10.54", "Mo 2.36 4.32 10.91", "Mo 2.36 1.16 10.96", "Mo 0.79 15.40 10.99", "Mo 0.79 12.24 11.14", "Mo 0.79 9.02 11.81", "Mo 0.79 6.04 12.48", "Mo 0.79 2.85 12.53", "Mo -0.79 17.08 12.54", "Mo -0.79 13.95 12.56", "Mo -0.79 10.76 12.81", "Mo 2.36 4.51 14.11", "Mo 0.79 12.48 14.11", "Mo 2.36 1.30 14.11", "Mo 2.36 7.75 14.11", "Mo 0.79 15.55 14.11", "Mo -0.79 10.76 15.40", "Mo -0.79 13.95 15.65", "Mo -0.79 17.08 15.68", "Mo 0.79 2.85 15.69", "Mo 0.79 6.04 15.74", "Mo 0.79 9.02 16.40", "Mo 0.79 12.24 17.08", "Mo 0.79 15.40 17.23", "Mo 2.36 1.16 17.25", "Mo 2.36 4.32 17.30", "Mo 2.36 7.38 17.68", "Mo -0.79 10.51 18.35", "Mo -0.79 13.67 18.71", "Mo -0.79 16.84 18.80", "Mo 0.79 2.60 18.85", "Mo 0.79 5.72 19.05", "Mo 0.79 8.82 19.57", "Mo 0.79 11.96 20.12", "Mo 0.79 15.10 20.33", "Mo 2.36 0.87 20.39", "Mo 2.36 4.02 20.50", "Mo 2.36 7.14 20.87", "Mo -0.79 10.26 21.45", "Mo -0.79 13.38 21.82", "Mo -0.79 16.53 21.93", "Mo 0.79 2.30 21.99", "Mo 0.79 5.44 22.20", "Mo 0.79 8.58 22.75", "Mo 0.79 11.68 23.27", "Mo 0.79 14.80 23.47", "Mo 2.36 0.56 23.52", "Mo 2.36 3.73 23.61", "Mo 2.36 6.89 23.97", "Mo -0.79 10.02 24.64", "Mo -0.79 13.08 25.02", "Mo -0.79 16.24 25.07", "Mo 0.79 2.00 25.09", "Mo 0.79 5.17 25.24", "Mo 0.79 8.38 25.92", "Mo 0.79 11.37 26.58", "Mo 0.79 14.55 26.63", "Mo 2.36 0.32 26.64", "Mo 2.36 3.45 26.67", "Mo 2.36 6.65 26.92"]}, "notes_on_the_results": {"doubts": ["The grains are distorted even in their middles (an atom's neighbours lie up to 0.14 Å from their places), so the two boundaries interact. ", "Its other forms may differ from it only in their grains' thickness."]}, "run_times": ["search for the boundary's low forms, on the learned potential NEP89 (in LAMMPS) and the learned potential PET-MAD, 2 runs: 1,079 to 1,124 s each on 16 vCPUs (AMD EPYC).", "r²SCAN relaxation of the bulk, in our DFT code (1 atoms): 12 s on 16 vCPUs (AMD EPYC).", "r²SCAN relaxation of one form of the boundary, with single points of it and of the perfect crystal, in our DFT code, 2 runs (98 to 102 atoms): 516 to 592 s each on 16 vCPUs (AMD EPYC).", "r²SCAN relaxation of one form of the boundary, with single points of it and of the perfect crystal, in our DFT code (198 atoms): 915 s on 32 vCPUs (AMD EPYC).", "r²SCAN single points of the bicrystal and the perfect crystal, in our DFT code (98 atoms): 2,885 s on 16 vCPUs (AMD EPYC).", "search for the weakest cut, on the learned potential PET-MAD (98 atoms): 94 s on 16 vCPUs (AMD EPYC).", "r²SCAN relaxation and single point of the cleaved cell, in our DFT code, 2 runs (98 atoms): 2,083 to 9,374 s each on 32 vCPUs (AMD EPYC, Intel Xeon).", "PBEsol relaxation of the bulk, in our DFT code (1 atoms): 13 s on 16 vCPUs (AMD EPYC).", "PBEsol single points of the bicrystal and the perfect crystal, in our DFT code (98 atoms): 1,733 s on 16 vCPUs (AMD EPYC).", "PBEsol single point of the cleaved cell, in our DFT code (98 atoms): 1,047 s on 32 vCPUs (AMD EPYC).", "RPBE relaxation of the bulk, in our DFT code (1 atoms): 13 s on 16 vCPUs (AMD EPYC).", "RPBE single points of the bicrystal and the perfect crystal, in our DFT code (49 atoms): 1,500 s on 16 vCPUs (AMD EPYC).", "RPBE single point of the cleaved cell, in our DFT code (98 atoms): 964 s on 32 vCPUs (AMD EPYC).", "r²SCAN single points of the bicrystal and the perfect crystal, in our DFT code, 2 runs (102 to 198 atoms): 3,142 to 5,016 s each on 32 vCPUs (AMD EPYC, Intel Xeon)."]}